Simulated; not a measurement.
{"fragment": "AlH", "formula": "AlH", "face": "Co(0001)", "about": "Part of a network of reactions for the thermal atomic layer deposition of Co on itself. The slab was cut from the crystal at rev-vdW-DF2's lattice (a = 2.478, c = 4.003 Å), and is 6.0 Å thick, with its lowest 50% of atoms held. It's a magnet in rev-vdW-DF2, with up to 1.7 μB on an atom, and the learned potentials that proposed its structures take no spin. In rev-vdW-DF2's tests of this slab with Cl, CO and an adatom, a finer k-mesh than the energies' moved an energy of adsorption by up to 0.02 eV (1.2%), a wider cell (where the site was the same) by 0.01 eV (0.7%), and more held layers by 0.02 eV (0.9%), where the percentages are of those energies' mean size. r²SCAN+rVV10 makes the clean slab a stronger magnet than rev-vdW-DF2 does (1.80 μB an atom against 1.67), and can stand apart on it: counted from CH₄ and H₂, it puts a C atom 0.67 eV higher, against at most 0.13 on the pure metals without spin.", "method": "Plane-wave PAW DFT. rev-vdW-DF2 made the structures and vibrations, from starts that learned potentials proposed, and r²SCAN+rVV10, optB88-vdW and RPBE are single points on those structures. optB88-vdW is close kin to rev-vdW-DF2, so their agreement shows little, and RPBE has no dispersion, so it binds large fragments too weakly. A star marks what is adsorbed. Each fragment is alone in its cell on a clean face, where a film that grows is crowded and rough. Energies are electronic, with no zero-point energy unless they say so. The slab is Co64, with its lowest 32 atoms held, in a cell of 0.85 nm² by 22.5 Å, with a dipole correction. Its k-mesh is 2×2 shifted for structures and 3×3 shifted for energies, which are extrapolated from a Gaussian smearing of 0.2 eV. Each energy had a search for lower electronic states. rev-vdW-DF2's also tested for a magnet, and the other methods have spin only where it found one. Free molecules and solids were relaxed in rev-vdW-DF2 too, in cells and meshes of their own, and each method has one cutoff for them and the slab. Atoms count as bonded within 1.22 times the sum of their covalent radii plus 0.1 Å, and hollows of different stacking aren't told apart. Wavenumbers are with the slab held still, so by the reduced mass the stretch of a bond to one of its atoms is too low, by up to about half where that atom is much the lighter.", "search": "The learned potential PET-MAD relaxed 32 starts, which were made by docking it at random sites. It then tried 16 changes to the lowest. Another learned potential relaxed 48 more starts. DFT relaxed 3 of the proposed structures.", "known_errors": ["Against 9 binding energies of H, O and small molecules on Ru, Rh and Ir, derived from measurements, the mean absolute error was 0.33 eV (29% of the mean size) in rev-vdW-DF2, 0.49 (43%) in r²SCAN+rVV10, 0.33 (29%) in optB88-vdW and 0.29 (25%) in RPBE. In rev-vdW-DF2, all of them were too strong. RPBE's error is mostly that of NH₃ and two alkanes, which it binds too weakly or not at all. In rev-vdW-DF2, 7 differences between them of over 0.2 eV (0.61 on average) were 25% off, and 100% had the right sign. So rev-vdW-DF2 missed our pass mark (0.2 eV and 25%, with differences under 50% off and 85% right in sign). Trends between faces are barely tested. No measured case had a halogen, a precursor or a large ligand, or was on Mo or a compound.", "In all 26 whole reactions that were checked against tabulated enthalpies (of metal halides, carbonyls and RuO₄), all four methods put the way from the gaseous precursor to the film too far uphill, by a mean 1.6 to 1.9 eV a molecule (47% to 57% of the mean size). Their spread doesn't show this error, and how it's shared among the steps is unknown.", "A random 75 early fragments were searched again, about three times as hard and from another seed. In rev-vdW-DF2 that found a state over 0.1 eV lower (3% of a mean formation energy) in 6 of them, by at most 0.8 eV. The larger ones among them had had about 50 to 65 starts on PET-MAD, where later ones have 112."], "first_starts_that_became_something_else_on_PET-MAD": {"Al* + H*": 24}, "formation_energy_eV": {"reaction": "Al(solid) + 0.5 H2(g) → AlH*", "rev-vdW-DF2": -0.76, "r²SCAN+rVV10": -0.69, "optB88-vdW": -0.85, "RPBE": -0.48, "range": "0.37 eV, 53% of their mean size (0.16 eV without RPBE)", "signs": "agree"}, "in_rev-vdW-DF2": {"bonded": "Al to 3 Co", "bonds_to_the_slab_Å": {"Al1–Co(s)": [2.42, 2.42, 2.43]}, "own_bonds_Å": {"Al1–H2": 1.59}, "bader_charge_e": 0.94, "bader_charges_e": {"Al1": 1.62, "H2": -0.68}, "work_function_eV": {"clean": 5.21, "with_it": 5.13}, "d_band_centre_of_the_bonded_atoms_when_clean_eV": -1.39, "moment_of_the_cell_μB": {"clean": 106.89, "with_it": 106.01}, "largest_move_of_a_slab_atom_Å": 0.03, "wavenumbers_cm-1": "90 93 309 387 391 1867", "structure_Å": "Al1 0.00 0.00 1.94; H2 0.00 0.00 3.53; Co(s) 0.01 -1.46 0.00; Co(s) -1.25 0.72 0.00; Co(s) 1.27 0.72 0.00"}, "run_times": ["a search for a fragment's poses with the learned potential PET-MAD (66 atoms): 168 s on 16 vCPUs (Intel Xeon).", "relaxations with a learned potential, and not DFT (66 atoms): 8 s on one shared H100.", "rev-vdW-DF2 relaxation of a slab, 4 runs (64 to 66 atoms): 82 to 192 s each on 16 vCPUs (AMD EPYC, Intel Xeon).", "rev-vdW-DF2 single point on a slab, with a search for lower electronic states, 3 runs (64 to 66 atoms): 138 to 294 s each on 16 vCPUs (Intel Xeon).", "r²SCAN+rVV10 single point on a slab, with a search for lower electronic states, 2 runs (64 to 66 atoms): 241 to 442 s each on 16 vCPUs (AMD EPYC, Intel Xeon).", "optB88-vdW single point on a slab, with a search for lower electronic states, 2 runs (64 to 66 atoms): 252 to 277 s each on 16 vCPUs (Intel Xeon).", "RPBE single point on a slab, with a search for lower electronic states, 2 runs (64 to 66 atoms): 113 to 124 s each on 16 vCPUs (AMD EPYC).", "rev-vdW-DF2 force constants of an adsorbate by finite differences in the DFT code (66 atoms): 181 s on 16 vCPUs (AMD EPYC)."]}